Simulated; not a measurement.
{"formula": "Hf2TiNi3PdAs4", "space_group": "Pm", "property": "plasma frequency and Fermi velocity", "method": {"name": "r²SCAN", "program": "The DFT code and BoltzTraP2 26.3.1", "known_error": "In our tests on 28 metals, its plasma frequencies missed the measured ones by 13% in the median and were mostly too high, most of all in the magnets Fe and FeSn, at 1.7 and 2.6 times the measured."}, "notes": ["BoltzTraP2 interpolated the bands from 819 irreducible k-points. The sums over the Fermi surface are at 300 K, without spin–orbit coupling. The plasma frequency is Drude's, unscreened. All electrons are taken to have one mean free path λ, which isn't calculated. Correlations that make electrons heavier are left out."], "caution": "Some of these results are doubtful; see the notes after them.", "structure": {"cell": {"a": 6.438, "b": 3.779, "c": 7.186, "beta": 90.76}, "sites": [["Hf", "1a", 0, 0, 0], ["Hf", "1a", 0.4945, 0, 0.8528], ["Ti", "1b", 0.557, 0.5, 0.4761], ["Ni", "1a", 0.4183, 0, 0.225], ["Ni", "1a", 0.8826, 0, 0.6163], ["Ni", "1b", 0.6644, 0.5, 0.1098], ["Pd", "1b", 0.1766, 0.5, 0.7262], ["As", "1a", 0.2741, 0, 0.519], ["As", "1a", 0.7867, 0, 0.3031], ["As", "1b", 0.2844, 0.5, 0.0778], ["As", "1b", 0.7814, 0.5, 0.789]], "relaxed_in": "r²SCAN", "starting_structure": "a calculated one from the Open Quantum Materials Database"}, "values": {"plasma_frequency_eV": 1.0, "rms_fermi_velocity_1e5_m_per_s": 1.94, "resistivity_times_mean_free_path_1e-16_ohm_m2": 105, "lowest_plasma_frequency_eV": 0.79, "highest_plasma_frequency_eV": 1.11, "resistivity_times_mean_free_path_along_best_axis_1e-16_ohm_m2": 79.7, "resistivity_times_mean_free_path_along_worst_axis_1e-16_ohm_m2": 165}, "ground_state": {"method": "r²SCAN", "program": "dft", "energy_above_hull_meV_per_atom": 33, "magnetic_order": "none"}, "notes_on_the_results": {"notes": ["The plasma frequency is 1.11 eV along b, 1.08 along [10−1] and 0.79 at 6° from [101], with a root mean square of 1.00. On their own k-mesh, these sums have 0.16 states per eV and atom at the Fermi level.", "The resistivity times λ is 79.7 × 10⁻¹⁶ Ω m² along b, 99.8 along [10−1] and 165 at 6° from [101], with a harmonic mean of 105.", "In this method it has few carriers, whose number rests on a slight overlap of the bands, so these figures are only rough."]}, "run_times": {"this_property": ["r²SCAN single point with band energies, 5 runs (11 atoms, 252 k-points): from 27 s (bands at 124 k-points) to 2.1 min (bands at 819 k-points) on 16 vCPUs (Intel Xeon), summing to 5.2 min.", "BoltzTraP2, band interpolation and Boltzmann transport, 3 runs (11 atoms): from 2 s (3 bands, 124 irreducible k-points) to 4 s (5 bands, 819 irreducible k-points) on 4 vCPUs (AMD EPYC), summing to 10 s.", "Together these used 85 vCPU-minutes."]}}